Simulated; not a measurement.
{"formula": "Pd4Pt7In", "space_group": "P-1", "property": "relaxed structure and formation energy", "method": {"name": "r²SCAN", "program": "dft", "known_error": "On alloys and other crystals with few anions or none in our tests, it missed measured formation enthalpies by 0.05 eV per atom and volumes by 1.5% on average. Its competing phases and elements may have used any of our builds. Put on one zero, their energies agreed within 0.13 meV per atom in nine of ten, but about one magnetic run in fifty ended in another state."}, "notes": ["A learned potential took the relaxation's first steps, and DFT finished it. No distortion of lower symmetry was looked for, except any that an order of spins or orbitals brings, so the crystal may be unstable against one.", "The values with spin–orbit coupling rest on a further run, with no atom moved and the spins started along c. All the others leave it out.", "The hull is built from a list of measured and predicted phases of these elements, in the same method. Most of those were relaxed by a learned potential and then loosely by DFT, which in a few left the potential's cell as it was.", "In our tests the cohesive energies of 22 transition metals missed by 0.4 eV per atom on average, and a compound carries its elements' errors in proportion.", "The states at the Fermi level are averaged over about 0.1 eV.", "A label such as Pd1 counts that element's sites, in the structure's order.", "The formation energy is relative to fcc Pd (ferromagnetic in r²SCAN, unlike the real metal; the moments lower that metal by about 10 meV per Pd atom), fcc Pt and tetragonal In.", "Our list of phases has no other structure of this formula, so none was compared."], "caution": "Some of these results are doubtful; see the notes after them.", "structure": {"cell": {"a": 4.826, "b": 5.575, "c": 7.109, "alpha": 91.12, "beta": 103.17, "gamma": 89.97}, "sites": [["Pd", "2i", 0.2232, 0.0022, 0.6678], ["Pd", "2i", 0.2787, 0.7509, 0.3314], ["Pt", "1a", 0, 0, 0], ["Pt", "2i", 0.2262, 0.5029, 0.6634], ["Pt", "2i", 0.2756, 0.2488, 0.3323], ["Pt", "2i", 0.4983, 0.7529, 0.9966], ["In", "1c", 0, 0.5, 0]], "relaxed_in": "r²SCAN", "before_relaxation": {"source": "a calculated one from the Alexandria database", "space_group": "P-1", "cell": {"a": 4.868, "b": 5.632, "c": 7.143, "alpha": 91.29, "beta": 102.99, "gamma": 90.1}, "sites": [["Pd", "2i", 0.2232, 0.001, 0.6685], ["Pd", "2i", 0.2782, 0.7523, 0.3317], ["Pt", "1a", 0, 0, 0], ["Pt", "2i", 0.2278, 0.5013, 0.6633], ["Pt", "2i", 0.2755, 0.2498, 0.3329], ["Pt", "2i", 0.4984, 0.7527, 0.996], ["In", "1c", 0, 0.5, 0]]}}, "values": {"formation_energy_eV_per_atom": -0.128, "energy_above_hull_meV_per_atom": 60, "cohesive_energy_eV_per_atom": 5.01, "band_gap_eV": 0.0, "states_at_fermi_level_per_eV_per_atom": 1.29, "unenhanced_sommerfeld_coefficient_mJ_per_K2_per_mol_of_atoms": 3.04, "density_g_per_cm3": 17.0, "volume_Å3_per_atom": 15.52, "magnetic_order": "ferromagnetic", "kind_of_order_is_decided_in_this_method": false, "net_moment_μB_per_formula_unit": 2.65, "formation_energy_with_spin_orbit_eV_per_atom": -0.124, "band_gap_with_spin_orbit_eV": 0.0, "dimensions_of_bonding": 3, "is_polar": false, "nearest_neighbours_Å": {"Pt–Pt": 2.75, "Pd–Pd": 2.77, "Pd–Pt": 2.77, "Pd–In": 2.78}, "neighbours": {"Pd1": "4 Pd at 2.77 to 2.83 Å and 8 Pt at 2.78 to 2.84 Å [anticuboctahedron]", "Pd2": "8 Pt at 2.77 to 2.83 Å, 3 Pd (1 at 2.77, 1 at 2.79 and 1 at 2.81 Å) and 1 In at 2.78 Å [anticuboctahedron]", "Pt1": "6 Pt at 2.78 Å, 2 In at 2.79 Å and 4 Pd (2 at 2.81 and 2 at 2.82 Å) [cuboctahedron]", "Pt2": "6 Pt at 2.77 to 2.88 Å, 5 Pd at 2.77 to 2.83 Å and 1 In at 2.85 Å [anticuboctahedron]", "Pt3": "5 Pt at 2.77 to 2.80 Å, 6 Pd at 2.78 to 2.84 Å and 1 In at 2.83 Å [anticuboctahedron]", "Pt4": "7 Pt at 2.75 to 2.88 Å, 3 Pd (1 at 2.79, 1 at 2.80 and 1 at 2.82 Å) and 2 In at 2.79 and 2.80 Å [cuboctahedron]", "In": "2 Pd at 2.78 Å and 10 Pt at 2.79 to 2.85 Å [cuboctahedron]"}, "lowest_mixture_of_other_formulas": [{"formula": "Pd2Pt3In", "space_group": "Fddd", "share_of_atoms": 0.5, "formation_energy_eV_per_atom": -0.342, "structure_is_by_analogy": true}, {"formula": "Pd3Pt5", "space_group": "R-3m", "share_of_atoms": 0.333, "formation_energy_eV_per_atom": -0.036, "structure_is_from": "Alexandria"}, {"formula": "PdPt3", "space_group": "Cmmm", "share_of_atoms": 0.167, "formation_energy_eV_per_atom": -0.03, "structure_is_from": "Alexandria"}], "energy_above_that_mixture_meV_per_atom": 60}, "notes_on_the_results": {"notes": ["The magnetic order is undecided, since the lowest states are too close to rank with confidence. DFT often gives a metal weak moments that the real one lacks, so this one's may not be real.", "Its states at the Fermi level have no value with spin–orbit coupling, since the ground state and the further runs with it and without it don't all have the same net moment, which may or may not be the coupling's doing.", "The moments vanish in a run with spin–orbit coupling, so the magnetic order that is given may exist only without it."]}, "run_times": {"relaxation_and_ground_state": ["The learned potential PET-MAD, first guess at the structure, which DFT may not use (12 atoms): 15 s on 4 vCPUs (Intel Xeon).", "r²SCAN single point (12 atoms, 48 k-points, spin-polarised): 28 s on 4 vCPUs (Intel Xeon).", "r²SCAN single point, 12 runs (12 atoms): from 13 s (192 k-points, light settings) to 72 s (480 k-points, spin-polarised) on 16 vCPUs (Intel Xeon), summing to 5.5 min.", "r²SCAN relaxation, 3 runs (12 atoms): from 44 s (480 k-points, 5 steps) to 74 s (480 k-points, spin-polarised, 4 steps) on 16 vCPUs (Intel Xeon), summing to 3.1 min.", "r²SCAN single point with band energies, 2 runs (12 atoms, 480 k-points, bands at 297 k-points, spin-polarised): 1.9 min each on 16 vCPUs (Intel Xeon).", "r²SCAN single point with density of states (12 atoms, 96 k-points, 768-point k-mesh for the density of states, spin-polarised): 37 s on 16 vCPUs (Intel Xeon).", "r²SCAN+SOC single point with density of states, 2 runs (12 atoms, 96 k-points, 768-point k-mesh for the density of states): 2.7 to 2.9 min each on 16 vCPUs (Intel Xeon).", "r²SCAN+SOC single point with density of states (12 atoms, 96 k-points, 768-point k-mesh for the density of states): 17 min on 32 vCPUs (Intel Xeon).", "Together these used 14 vCPU-hours."]}}